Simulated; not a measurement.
{"formula": "Ti3SiC2", "space_group": "P6_3/mmc", "property": "the elastic constants, and the bulk, shear and Young's moduli", "method": {"name": "small strains, starting from the crystal as relaxed in revTPSS", "program": "VASP 6.6.1", "run_in": "revTPSS", "as_run": ["VASP strained the relaxed crystal, in revTPSS."], "in_general": "The cell is strained slightly along each independent direction, its atoms are relaxed, and the elastic constants are read from the stresses, in the ground state's own method and magnetic order. The moduli are Hill's means for a dense polycrystal at 0 K. They say how a perfect crystal gives at first, and nothing of when it yields or breaks. Our DFT code, VASP or ABINIT gives the forces and stresses, and our own scripts fit the constants to them. Outside our DFT code they also relax the atoms, and they correct VASP's stress for its cutoff."}, "notes": ["VASP strained the relaxed crystal, in revTPSS."], "structure": {"cell": {"a": 3.056, "c": 17.632}, "sites": [["Ti", "2a", 0, 0, 0], ["Ti", "4f", "1/3", "2/3", 0.1354], ["Si", "2b", 0, 0, 0.25], ["C", "4f", "1/3", "2/3", 0.5723]], "relaxed_in": "revTPSS", "starting_structure": "a measured one from the Crystallography Open Database"}, "values": {"bulk_modulus_in_GPa": 194, "shear_modulus_in_GPa": 151, "Young's_modulus_in_GPa": 359}, "notes_on_the_results": {"notes": ["Elastic constants in GPa (atoms relaxed under strains of about 2%, x along a and y in the plane of a and b): C₁₁ = 381, C₁₂ = 89.7, C₁₃ = 109, C₃₃ = 372, C₄₄ = 167.", "A polycrystal, by Hill's mean: bulk modulus 194 GPa, shear modulus 151 GPa, Young's modulus 359 GPa, Poisson's ratio 0.19."]}, "run_times": {"this_calculation": ["The learned potential PET-OMat, finite-difference Hessian to precondition DFT's relaxation, 4 runs (12 atoms): 11 to 12 s each on 4 vCPUs (AMD EPYC), summing to 47 s.", "VASP, revTPSS relaxation in a fixed cell for the elastic constants, 2 runs (12 atoms, 1,444 k-points): 6.1 min (3 steps) and 8.3 min (2 steps) on 16 vCPUs (AMD EPYC).", "VASP, revTPSS relaxation in a fixed cell for the elastic constants, 2 runs (12 atoms, 1,444 k-points, 3 steps): 15 to 19 min each on 32 vCPUs (AMD EPYC).", "Together these used 22 vCPU-hours."]}}